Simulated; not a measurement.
{"formula": "Rh4CuIn3", "space_group": "P4/mmm", "property": "optical response and colour of a metal", "method": {"name": "r²SCAN", "program": "dft", "known_error": "In our tests on 21 metals, its reflectance near 633 nm missed the measured one by 4 percentage points in the median, but by 19 to 28 in copper, TiN and AuAl₂, and in an earlier test by 38 in VN."}, "notes": ["The spectrum is that of independent particles, without local fields or spin–orbit coupling. The free electrons' damping isn't calculated, but taken as 0.1 eV. The transitions between bands are smeared by 0.1 eV, and their lifetimes, which would smooth peaks and dips, are left out.", "A reflectance is a flat surface's at normal incidence, and the colour is that of its mirror reflection in daylight. They and ε are means over polarisations. The film is free-standing and has that mean ε, and the sunlight is AM1.5G. The sphere is far smaller than the wavelength, and a value for a range is a mean over photon energy.", "The lowest plasmon is taken as the first energy at which ε₁ rises through zero with an ε₂ under 2, or under 5 if that zero is sharp. The strongest peak of energy loss can lie far higher. Over 8 eV ε₁ often grazes zero, so the plasmon can be many eV wide, and another zero could have counted. Its energy hasn't been tested against measurement."], "values": {"unscreened_plasma_energy_of_free_electrons_eV": 4.54, "least_unscreened_plasma_energy_over_polarisations_eV": 4.44, "polarisation_of_plasmon_and_onset": "none, as they are those of the mean ε", "lowest_plasmon_eV": 12.75, "interband_onset_eV": null, "reflectance_percent": {"450 nm": 50, "550 nm": 54, "633 nm": 56, "650 nm": 55}, "permittivity_at_633_nm": {"ε1": -1.5, "ε2": 21}, "interband_ε2": {"0.5 eV": 38, "0.75 eV": 26, "1 eV": 24, "1.25 eV": 25, "1.5 eV": 22, "2 eV": 20, "3 eV": 11, "5 eV": 6.1}, "plasmonic_quality_−ε1/ε2_at_633_nm": 0.07, "colour_CIELAB": {"L*": 78, "a*": 0, "b*": 4, "C*": 4}, "sunlight_absorbed_by_an_opaque_piece_percent": 43, "daylight_through_a_10_nm_film_percent": 25, "width_of_hyperbolic_range_eV": 0.0, "absorption_of_a_small_sphere_in_water_um2_per_um3": {"400 to 700 nm": 18, "700 to 1350 nm": 5.9}, "mean_interband_ε2_from_800_to_2500_nm": 26}, "structure": {"cell": {"a": 4.45, "c": 6.267}, "sites": [["Rh", "4i", 0, 0.5, 0.2437], ["Cu", "1a", 0, 0, 0], ["In", "1b", 0, 0, 0.5], ["In", "1c", 0.5, 0.5, 0], ["In", "1d", 0.5, 0.5, 0.5]], "relaxed_in": "r²SCAN", "starting_structure": "a calculated one from the Alexandria database"}, "ground_state": {"method": "r²SCAN", "program": "dft", "energy_above_hull_meV_per_atom": 11, "magnetic_order": "none"}, "notes_on_the_results": {"notes": ["The free electrons' plasma energy is 4.54 eV (4.6 across c and 4.4 along c). The mean ε₁ first rises through zero at 1.15 eV, but with an ε₂ of 26 that is too damped to count as a plasmon. The lowest zero that is sharp, or has little loss, is the plasmon at 12.75 eV.", "Up to 8 eV, the mean ε₂ of the transitions between bands has local peaks of 8.0 at 5.5 eV and 8.2 at 7.0 eV. It is already over 1 at 0.3 eV, the lowest energy that is looked at, so no onset is given. A clear window, in which it stays under 1 just above the plasmon, is looked for only where the plasmon lies under 5 eV.", "Between 0.5 and 5 eV, a small sphere of it in water absorbs with its most prominent peak at 4.00 eV, where its cross-section for each volume is 56 μm² per μm³ and ε is −0.30 + 5.8i. The sphere's plasmon needs ε₁ near −3.5 and a small ε₂.", "From 1.10 eV to 1.19 eV, ε₁ is negative for one polarisation and positive for another, and that is the widest of several such stretches. But to count as hyperbolic it has to be larger in size than ε₂ in both, and no such range is 0.05 eV wide. Within that stretch it comes nearest at 1.13 eV, where ε is −0.58 + 26i across c and 0.60 + 26i along c."]}, "run_times": {"this_property": ["r²SCAN single point with independent-particle optics (8 atoms, 490 k-points, 58 empty bands): 31 min on 4 vCPUs (AMD EPYC)."]}}